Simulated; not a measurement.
{"formula": "Sr2InSn", "space_group": "P2_1/m", "property": "relaxed structure and formation energy", "method": {"name": "r²SCAN", "program": "dft", "known_error": "On alloys and other crystals with few anions or none in our tests, it missed measured formation enthalpies by 0.05 eV per atom and volumes by 1.5% on average. Its competing phases and elements may have used any of our builds. Put on one zero, their energies agreed within 0.13 meV per atom in nine of ten, but about one magnetic run in fifty ended in another state."}, "notes": ["A learned potential took the relaxation's first steps, and DFT finished it. No distortion of lower symmetry was looked for, except any that an order of spins or orbitals brings, so the crystal may be unstable against one.", "The values with spin–orbit coupling rest on a further run, with no atom moved. All the others leave it out.", "The hull is built from a list of measured and predicted phases of these elements, in the same method. Most of those were relaxed by a learned potential and then loosely by DFT, which in a few left the potential's cell as it was.", "The states at the Fermi level are averaged over about 0.1 eV.", "A label such as Sr1 counts that element's sites, in the structure's order.", "The formation energy is relative to fcc Sr (ferromagnetic in r²SCAN, unlike the real metal; the moments lower that metal by about 8 meV per Sr atom), tetragonal In and grey Sn.", "Our list of phases has no other structure of this formula, so none was compared.", "r²SCAN puts grey tin, the reference for Sn, about 0.1 eV per atom too far below white tin, the metal (against the real difference in Mehl et al., arXiv:2010.07168). So a metal's formation energy can be about 0.1 eV too high for each Sn atom, as our fit to measured intermetallics also finds, with a wide scatter. That changes its energy above the hull only where elemental Sn is a competing phase."], "structure": {"cell": {"a": 6.638, "b": 4.674, "c": 9.649, "beta": 107.77}, "sites": [["Sr", "2e", 0.2044, 0.25, 0.4285], ["Sr", "2e", 0.7123, 0.25, 0.9327], ["In", "2e", 0.6341, 0.25, 0.2875], ["Sn", "2e", 0.1438, 0.25, 0.7864]], "relaxed_in": "r²SCAN", "before_relaxation": {"source": "a calculated one from the Alexandria database", "space_group": "P2_1/m", "cell": {"a": 6.651, "b": 4.709, "c": 9.642, "beta": 107.99}, "sites": [["Sr", "2e", 0.2038, 0.25, 0.4281], ["Sr", "2e", 0.7131, 0.25, 0.9328], ["In", "2e", 0.6312, 0.25, 0.2882], ["Sn", "2e", 0.1424, 0.25, 0.7868]]}}, "values": {"formation_energy_eV_per_atom": -0.706, "energy_above_hull_meV_per_atom": 11, "cohesive_energy_eV_per_atom": 3.02, "band_gap_eV": 0.0, "states_at_fermi_level_per_eV_per_atom": 0.45, "unenhanced_sommerfeld_coefficient_mJ_per_K2_per_mol_of_atoms": 1.07, "density_g_per_cm3": 4.76, "volume_Å3_per_atom": 35.64, "magnetic_order": "none", "formation_energy_with_spin_orbit_eV_per_atom": -0.71, "band_gap_with_spin_orbit_eV": 0.0, "states_at_fermi_level_with_spin_orbit_per_eV_per_atom": 0.45, "dimensions_of_bonding": 3, "is_polar": false, "nearest_neighbours_Å": {"In–Sn": 2.96, "Sr–Sn": 3.48}, "neighbours": {"Sr1": "3 Sn (2 at 3.49 and 1 at 3.60 Å), 4 In (2 at 3.51, 1 at 3.52 and 1 at 3.61 Å) and 6 Sr (2 at 4.12, 2 at 4.37 and 2 at 4.41 Å)", "Sr2": "4 Sn (2 at 3.48, 1 at 3.56 and 1 at 3.60 Å), 3 In (2 at 3.50 and 1 at 3.62 Å) and 6 Sr (2 at 4.16, 2 at 4.33 and 2 at 4.37 Å)", "In": "2 Sn at 2.96 Å (104° apart) and 7 Sr at 3.50 to 3.62 Å", "Sn": "2 In at 2.96 Å (104° apart) and 7 Sr at 3.48 to 3.60 Å"}, "lowest_mixture_of_other_formulas": [{"formula": "Sr4InSn3", "space_group": "Pmm2", "share_of_atoms": 0.4, "formation_energy_eV_per_atom": -0.761, "structure_is_by_analogy": true}, {"formula": "SrIn2", "space_group": "P6_3/mmc", "share_of_atoms": 0.3, "formation_energy_eV_per_atom": -0.621, "structure_is_from": "the Materials Project"}, {"formula": "Sr2Sn", "space_group": "Pnma", "share_of_atoms": 0.3, "formation_energy_eV_per_atom": -0.753, "structure_is_from": "the Materials Project"}], "energy_above_that_mixture_meV_per_atom": 11}, "notes_on_the_results": {"notes": ["The relaxed crystal is itself among the listed phases, one from Alexandria.", "No lower state came from starting with parallel or opposed spins. The first, coarse run had moments, which died in the relaxation."]}, "run_times": {"relaxation_and_ground_state": ["The learned potential PET-MAD, first guess at the structure, which DFT may not use (8 atoms): 14 s on 4 vCPUs (Intel Xeon).", "r²SCAN single point, 8 runs (8 atoms): from 10 s (120 k-points, light settings) to 35 s (120 k-points, spin-polarised, light settings) on 4 vCPUs (AMD EPYC), summing to 2.3 min.", "r²SCAN single point, 4 runs (16 atoms, 60 k-points, spin-polarised, light settings): 11 to 18 s each on 16 vCPUs (AMD EPYC), summing to 54 s.", "r²SCAN relaxation, 3 runs (8 atoms): from 20 s (140 k-points, spin-polarised, 6 steps) to 25 s (140 k-points, spin-polarised, 7 steps) on 16 vCPUs (AMD EPYC), summing to 67 s.", "r²SCAN single point with band energies (8 atoms, 168 k-points, bands at 234 k-points): 15 s on 16 vCPUs (AMD EPYC).", "r²SCAN single point with density of states (8 atoms, 72 k-points, 576-point k-mesh for the density of states): 9 s on 16 vCPUs (AMD EPYC).", "r²SCAN+SOC single point with density of states (8 atoms, 72 k-points, 576-point k-mesh for the density of states): 28 s on 16 vCPUs (AMD EPYC).", "Together these used 56 vCPU-minutes."]}}